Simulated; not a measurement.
{"formula": "Zn2SeS", "space_group": "P-4m2", "property": "refractive index and optical absorption", "method": {"name": "r²SCAN by independent particles, moved to HSE06's gap, without excitons, local fields, phonons or spin–orbit coupling", "program": "dft", "known_error": "In our tests on 54 crystals with direct gaps over 1.2 eV, it missed the refractive index measured below the gap by 3% on average, while Abbe numbers were about a quarter too high, and absorption near the edge was often only half the measured."}, "notes": ["The onsets share the error of HSE06's gap. In our tests on 150 semiconductors to which it gave 1 to 4 eV, HSE06 missed the measured gap by 0.3 eV on average, and was up to about 1 eV too narrow in ionic ones.", "The remaining notes are on the crystal's structure and ground state.", "The gap in r²SCAN is typically 20 to 30% too narrow, by our tests."], "caution": "The crystal's structure or ground state is in some doubt; see the notes after the results.", "values": {"refractive_index_at_long_wavelengths": 2.37, "electronic_permittivity": 5.64, "refractive_index_at_589_nm": 2.5, "birefringence_at_long_wavelengths": 0.003, "birefringence_at_589_nm": 0.002, "abbe_number": 13, "onset_of_direct_absorption_at_1_per_μm_eV": 2.81, "onset_above_band_gap_eV": 0.05, "onset_of_direct_absorption_at_10_per_μm_eV": 4.14, "direct_absorption_at_589_nm_per_μm": 0, "efficiency_of_an_ideal_solar_cell_0.5_μm_thick_by_direct_absorption_percent": 6.8}, "structure": {"cell": {"a": 3.908, "c": 5.526}, "sites": [["Zn", "2g", 0, 0.5, 0.2629], ["Se", "1a", 0, 0, 0], ["S", "1c", 0.5, 0.5, 0.5]], "relaxed_in": "r²SCAN", "starting_structure": "a calculated one from the Materials Project"}, "ground_state": {"method": "r²SCAN", "program": "dft", "energy_above_hull_meV_per_atom": 10, "magnetic_order": "none"}, "notes_on_the_results": {"notes": ["Every transition is moved up by 0.60 eV, which makes the least direct gap 2.76 eV, as in HSE06. That is also its band gap.", "The transition across r²SCAN's least direct gap, at Γ, is allowed: its Kane energy 2|p|²/m is 7.1 eV, as a mean over polarisations (11 across c and 0.00 along c). That is summed over the 2 transitions within about 0.03 eV of the lowest. Another strong transition lies only 0.07 eV higher, and isn't counted.", "The polarisations' onsets lie close together: their spread, from where one reaches 1 per μm to where all do, is 0.06 eV.", "Up to 10 eV, the mean ε₂, smoothed, has peaks of 15 at 6.8 eV and 8.8 at 8.4 eV.", "Sunlight (AM1.5G) offers 3.4 mA/cm² above the band gap of 2.76 eV, of which a film 500 nm thick on a mirror, with no reflection at its front, absorbs 3.0. With only the radiative loss of a perfect absorber with that gap, a film's efficiency would be 6.8%.", "Spin–orbit coupling, which is left out, narrows the band gap by 0.09 eV, and may move the onsets by as much. The Abbe number would be lower, with the edge so near to blue light.", "The remaining notes are on the crystal's structure and ground state.", "Learned potentials relaxed some other structures of this formula and put them higher, and DFT didn't calculate them, so one may still be lower."]}, "run_times": {"this_property": ["HSE06 single point (4 atoms, 108 k-points): 9 s on 16 vCPUs (AMD EPYC).", "r²SCAN single point with independent-particle optics, 2 runs (4 atoms, 245 k-points): 9 s (1 k-point for the optics, 8 empty bands) and 22 s (17 empty bands) on 4 vCPUs.", "Together these used 4.5 vCPU-minutes."]}}